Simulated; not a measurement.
{"formula": "C12H12BBrCdN8", "space_group": "P4/n", "property": "relaxed structure and formation energy", "method": {"name": "r²SCAN+rVV10", "program": "dft", "known_error": "On molecular and organic crystals with hydrogen in our tests, none with a Hubbard U, it put 14 formation energies 0.1 eV per atom below their measured enthalpies, and made volumes 5% too small, on average. Its competing phases and elements may have used any of our builds. Put on one zero, their energies agreed within 0.13 meV per atom in nine of ten, but about one magnetic run in fifty ended in another state."}, "notes": ["The hull is built from a list of measured and predicted phases of these elements, in the same method. Most of those were relaxed by a learned potential and then loosely by DFT, which in a few left the potential's cell as it was.", "The formation energy leaves out zero-point energy, which matters with so much hydrogen.", "An organic compound can lie far above the hull and still keep, since its bonds change only over high barriers.", "The groups are judged by their atoms' distances, and leave out bonds to metals.", "A label such as C1 counts that element's sites, in the structure's order.", "Our list of phases has no other structure of this formula, so none was compared.", "The gap in r²SCAN+rVV10 is typically 20 to 30% too narrow, by our tests."], "structure": {"origin_choice": 2, "cell": {"a": 11.219, "c": 5.869}, "sites": [["Cd", "2c", 0.25, 0.25, 0.3049], ["B", "2a", 0.25, 0.75, 0], ["C", "8g", 0.0143, 0.6436, 0.6068], ["C", "8g", 0.0312, 0.7824, 0.8582], ["C", "8g", 0.1283, 0.6389, 0.6879], ["N", "8g", 0.0455, 0.266, 0.2853], ["N", "8g", 0.1389, 0.7277, 0.8496], ["H", "8g", 0.0106, 0.8551, 0.9715], ["H", "8g", 0.0283, 0.4084, 0.5243], ["H", "8g", 0.0818, 0.7978, 0.3552], ["Br", "2c", 0.25, 0.25, 0.7854]], "relaxed_in": "r²SCAN+rVV10", "before_relaxation": {"source": "a measured one from the Crystallography Open Database", "space_group": "P4/n", "origin_choice": 2, "cell": {"a": 11.039, "c": 6.632}, "sites": [["Cd", "2c", 0.25, 0.25, 0.3164], ["B", "2a", 0.25, 0.75, 0], ["C", "8g", 0.0219, 0.6444, 0.6332], ["C", "8g", 0.0269, 0.7707, 0.8743], ["C", "8g", 0.1353, 0.6439, 0.7057], ["N", "8g", 0.0458, 0.2748, 0.2598], ["N", "8g", 0.1393, 0.7246, 0.8642], ["H", "8g", 0.0035, 0.8291, 0.9676], ["H", "8g", 0.0061, 0.4029, 0.4731], ["H", "8g", 0.0975, 0.8004, 0.3422], ["Br", "2c", 0.25, 0.25, 0.7303]]}}, "values": {"formation_energy_eV_per_atom": -0.15, "energy_above_hull_meV_per_atom": 166, "cohesive_energy_eV_per_atom": 4.95, "band_gap_eV": 4.69, "gap_is_direct": false, "least_direct_gap_eV": 4.72, "density_g_per_cm3": 2.12, "volume_Å3_per_atom": 10.55, "magnetic_order": "none", "covalent_groups_of_non_metals_per_formula_unit": {"C12H12BN8": 1}, "dimensions_of_bonding": 3, "is_polar": false, "nearest_neighbours_Å": {"C–H": 1.08, "C–N": 1.32, "B–N": 1.55, "Cd–N": 2.3, "Cd–Br": 2.82}, "neighbours": {"Cd": "4 N at 2.30 Å and 2 Br at 2.82 and 3.05 Å [CdN₄Br₂ octahedron]", "B": "4 N at 1.55 Å", "C1 and C3": "1 H at 1.08 Å, 1 C at 1.37 Å and 1 N at 1.37 to 1.38 Å (C–C–N 107 to 109°)", "C2": "1 H at 1.08 Å and 2 N at 1.32 and 1.36 Å (N–C–N 112°)", "N1": "2 C at 1.32 and 1.37 Å (106° apart) and 1 Cd at 2.30 Å", "N2": "2 C at 1.36 and 1.38 Å (106° apart) and 1 B at 1.55 Å", "H1, H2 and H3": "1 C at 1.08 Å", "Br": "2 Cd at 2.82 and 3.05 Å (180° apart)"}, "shortest_distances_of_other_pairs_Å": {"Cd–C": 3.24}, "lowest_mixture_of_other_formulas": [{"formula": "C3H6N6", "space_group": "P2_1/c", "share_of_atoms": 0.321, "formation_energy_eV_per_atom": -0.23}, {"formula": "C", "share_of_atoms": 0.279}, {"formula": "NH3", "space_group": "P2_13", "share_of_atoms": 0.171, "formation_energy_eV_per_atom": -0.365, "structure_is_from": "the Materials Project"}, {"formula": "Cd(NH3)2Br2", "space_group": "C2/m", "share_of_atoms": 0.157, "formation_energy_eV_per_atom": -0.63, "structure_is_by_analogy": true}, {"formula": "BN", "space_group": "P6_3/mmc", "share_of_atoms": 0.057, "formation_energy_eV_per_atom": -1.409, "structure_is_from": "the Materials Project"}, {"formula": "Cd", "share_of_atoms": 0.014}], "energy_above_that_mixture_meV_per_atom": 166}, "measured": ["Measured at an unlisted temperature: a = 11.039 Å and c = 6.632 Å (Yang et al., CrystEngComm, 2014; COD 7214191). The relaxed volume is 8.6% smaller. In the measured cell, the relaxed fractional coordinates put the farthest atom 0.42 Å from its measured place. One Cd atom's nearest Br in the measured crystal lies at 2.74 Å, and in the relaxed one those two lie 2.82 Å apart. Either the calculation or the measurement may be at fault, since published coordinates are often much less sure than the cell."], "notes_on_the_results": {"notes": ["DFT reaches this structure both by itself and after a learned potential has taken the relaxation's first steps. No distortion of lower symmetry was looked for, except any that an order of spins or orbitals brings, so the crystal may be unstable against one.", "Its volume ends 9% smaller and its cell's c ends 12% shorter than in the measured structure from which it began.", "Through its 4 N and 2 Br, Cd shares corners with 2 Cd (Cd–Br–Cd 180°). Through its 4 N, B shares no corner. That count leaves out C.", "The crystal's strongest bonds, judged by their lengths, formed layers before its relaxation, and now form a three-dimensional network. A bond that joins them, Cd–Br, has shortened from 3.89 to 3.05 Å.", "The formation energy is relative to hcp Cd, α-rhombohedral B, graphite, N₂ molecules, H₂ molecules and solid Br₂.", "No moments survive from a start with parallel spins.", "The band gap is indirect, from A to Γ. The least direct gap lies at Γ."]}, "run_times": {"relaxation_and_ground_state": ["The learned potential PET-MAD, first guess at the structure, which DFT may not use (70 atoms): 42 s on 4 vCPUs (AMD EPYC).", "r²SCAN+rVV10 single point, 3 runs (70 atoms): from 15 s (12 k-points, spin-polarised) to 18 s (72 k-points) on 16 vCPUs (AMD EPYC), summing to 50 s.", "r²SCAN+rVV10 relaxation, 4 runs (70 atoms): from 9 s (8 k-points, 2 steps) to 36 s (8 k-points, 12 steps) on 16 vCPUs (AMD EPYC), summing to 94 s.", "r²SCAN+rVV10 single point with band energies, 2 runs (70 atoms, 12 k-points): 22 s (bands at 19 k-points) and 28 s (bands at 38 k-points) on 16 vCPUs (AMD EPYC).", "Together these used 55 vCPU-minutes."]}}